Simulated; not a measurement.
{"formula": "RbCd(CO3)F", "space_group": "P-6m2", "property": "Seebeck coefficient against doping and temperature", "of": {"carriers": "electrons"}, "method": {"name": "Boltzmann equation at a constant relaxation time, on r²SCAN's bands with spin–orbit coupling", "program": "The DFT code and BoltzTraP2 26.3.1", "known_error": "In our only tests with gaps over 1 eV in r²SCAN, on three oxides and TiCoSb, whose gaps reach 2.2 eV, it fell short of all 14 measured coefficients, typically by a third."}, "notes": ["BoltzTraP2 interpolated the bands from 98 k-points that symmetry leaves distinct, and misses further points near the edges by about 1 meV.", "Each mass is that of one parabolic band with as many electrons and the same conductivity or Seebeck coefficient.", "The values without an axis are for grains of all orientations side by side.", "While one sign of carrier conducts, the coefficient depends on how the relaxation time changes with energy, and not on its length. The second set of values has scattering in proportion to the density of states, which in doped crystals missed measurements by more, nearly always falling short, and sometimes had the wrong sign.", "The highest power factor is sought among the dopings of 10¹⁷ to 10²¹ per cm³ that give the coefficient the carriers' own sign, and leave the Fermi level within 0.5 eV of the gap.", "Doping only moves the Fermi level in the static crystal's bands, which is crude at 10²¹ per cm³. Phonon drag and polarons are left out, and whether the crystal can be so doped or so heated isn't calculated.", "The remaining notes are on the crystal's structure and ground state.", "The gap of an oxide of Zn, Cd, In or tetravalent Sn in r²SCAN is often half the real one."], "caution": "Some of these results are doubtful; see the notes after them.", "structure": {"cell": {"a": 5.086, "c": 4.561}, "sites": [["Rb", "1a", 0, 0, 0], ["Cd", "1d", "1/3", "2/3", 0.5], ["C", "1f", "2/3", "1/3", 0.5], ["O", "3k", 0.8122, 0.1878, 0.5], ["F", "1c", "1/3", "2/3", 0]], "relaxed_in": "r²SCAN", "starting_structure": "a calculated one from the Materials Cloud three-dimensional crystals database, as copied in the data set Massive Atomic Diversity"}, "values": {"net_doping_per_cm3": [1e+18, 1e+19, 1e+20, 1e+21], "seebeck_coefficient_microvolt_per_K": {"300 K": [-386, -197, -60, null], "600 K": [-476, -281, -111, null], "900 K": [-529, -333, -152, null]}, "seebeck_coefficient_with_scattering_by_density_of_states_microvolt_per_K": {"300 K": [-337, -156, -39, null], "600 K": [-428, -235, -78, null], "900 K": [-480, -285, -111, null]}, "seebeck_coefficient_by_axis_microvolt_per_K": {"a": {"300 K": [-386, -196, -60, null], "600 K": [-475, -280, -111, null], "900 K": [-528, -332, -151, null]}, "c": {"300 K": [-387, -197, -61, null], "600 K": [-477, -282, -113, null], "900 K": [-531, -334, -153, null]}}, "conductivity_over_relaxation_time_1e18_per_ohm_m_s": {"300 K": [0.065, 0.64, 6.2, null], "600 K": [0.063, 0.63, 6.1, null], "900 K": [0.062, 0.62, 6.0, null]}, "conductivity_over_relaxation_time_by_axis_1e18_per_ohm_m_s": {"a": {"300 K": [0.07, 0.69, 6.6, null], "600 K": [0.068, 0.68, 6.5, null], "900 K": [0.066, 0.66, 6.4, null]}, "c": {"300 K": [0.055, 0.55, 5.3, null], "600 K": [0.054, 0.54, 5.3, null], "900 K": [0.053, 0.53, 5.2, null]}}, "fermi_level_above_the_conduction_band_bottom_eV": {"300 K": [-0.05, 0.02, 0.17, null], "600 K": [-0.16, -0.03, 0.16, null], "900 K": [-0.28, -0.1, 0.14, null]}, "conductivity_mass_in_electron_masses": {"300 K": [0.44, 0.44, 0.46, null], "600 K": [0.45, 0.45, 0.46, null], "900 K": [0.46, 0.46, 0.47, null]}, "seebeck_mass_in_electron_masses": {"300 K": [0.43, 0.43, 0.44, null], "600 K": [0.44, 0.44, 0.44, null], "900 K": [0.44, 0.44, 0.44, null]}, "highest_power_factor_over_relaxation_time_1e10_W_per_m_K2_s": {"300 K": 2.8, "600 K": 7.7, "900 K": 14}, "doping_at_that_power_factor_per_cm3": {"300 K": 3e+19, "600 K": 7e+19, "900 K": 1e+20}, "seebeck_coefficient_at_that_power_factor_microvolt_per_K": {"300 K": -131, "600 K": -133, "900 K": -134}, "gap_of_these_bands_eV": 2.43}, "ground_state": {"method": "r²SCAN", "program": "dft", "energy_above_hull_meV_per_atom": 43, "magnetic_order": "none"}, "notes_on_the_results": {"notes": ["The bands have a gap of 2.43 eV, against a gap of 2.43 eV without spin–orbit coupling.", "Within 0.3 eV of their bottom, the conduction bands have minima at Γ (one valley).", "A null Seebeck coefficient at one doping is where the Fermi level would lie over 0.5 eV beyond the gap, which wasn't calculated.", "The remaining notes are on the crystal's structure and ground state.", "The crystal lies 43 meV per atom above another structure of this formula, a measured one (COD 4003214) in space group P-6c2."]}, "run_times": {"this_property": ["r²SCAN+SOC single point with band energies, 2 runs (7 atoms, 5×5×5 k-mesh): 8 s (bands at 50 k-points) and 14 s (bands at 67 k-points) on 16 vCPUs (Intel Xeon).", "r²SCAN+SOC single point with band energies (7 atoms, 5×5×5 k-mesh, bands at 13 k-points): 16 s on 4 vCPUs (Intel Xeon).", "BoltzTraP2, band interpolation and Boltzmann transport (7 atoms, 6 bands, 98 irreducible k-points): 6 s on 4 vCPUs (AMD EPYC).", "BoltzTraP2, band interpolation and search for valleys (7 atoms, 6 bands, 98 irreducible k-points): 3 s on 4 vCPUs (AMD EPYC).", "Together these used 7.5 vCPU-minutes."]}}